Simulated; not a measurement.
{"formula": "SrTiO3", "space_group": "Pm-3m", "property": "the elastic constants, and the bulk, shear and Young's moduli", "method": {"name": "small strains, starting from the crystal as relaxed in MS2", "program": "VASP 6.6.1", "run_in": "MS2", "as_run": ["VASP strained the relaxed crystal, in MS2."], "in_general": "The cell is strained slightly along each independent direction, its atoms are relaxed, and the elastic constants are read from the stresses, in the ground state's own method and magnetic order. The moduli are Hill's means for a dense polycrystal at 0 K. They say how a perfect crystal gives at first, and nothing of when it yields or breaks. Our DFT code, VASP or ABINIT gives the forces and stresses, and our own scripts fit the constants to them. Outside our DFT code they also relax the atoms, and they correct VASP's stress for its cutoff."}, "notes": ["VASP strained the relaxed crystal, in MS2."], "structure": {"cell": {"a": 3.905}, "sites": [["Sr", "1a", 0, 0, 0], ["Ti", "1b", 0.5, 0.5, 0.5], ["O", "3c", 0, 0.5, 0.5]], "relaxed_in": "MS2", "starting_structure": "a measured one from the Crystallography Open Database"}, "values": {"bulk_modulus_in_GPa": 188, "shear_modulus_in_GPa": 121, "Young's_modulus_in_GPa": 299}, "notes_on_the_results": {"notes": ["Elastic constants in GPa (atoms relaxed under strains of about 1%): C₁₁ = 351, C₁₂ = 106, C₄₄ = 120.", "A polycrystal, by Hill's mean: bulk modulus 188 GPa, shear modulus 121 GPa, Young's modulus 299 GPa, Poisson's ratio 0.23."]}, "run_times": {"this_calculation": ["The learned potential PET-OMat, finite-difference Hessian to precondition DFT's relaxation, 2 runs (5 atoms): 1 s each on 4 vCPUs (AMD EPYC).", "VASP, MS2 relaxation in a fixed cell for the elastic constants, 2 runs (5 atoms, 500 k-points, 1 step): 35 to 66 s each on 16 vCPUs.", "Together these used 27 vCPU-minutes."]}}